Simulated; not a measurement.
{"formula": "LiPd2S3", "space_group": "R-3m", "property": "electric field gradients and quadrupole couplings", "method": {"name": "r²SCAN+rVV10", "program": "dft", "known_error": "In our tests on 74 crystals, 83 quadrupole couplings of various elements lay typically 10% from the measured ones, and within 25% four times in five, though small ones can be far off."}, "notes": ["The gradients are for atoms at rest. Vzz is the tensor's principal value of largest size. A coupling is the size of eQVzz/h, for the isotope's tabulated quadrupole moment Q (Stone, IAEA, INDC(NDS)-0833, 2021). A site's number counts its element's sites in the structure's order."], "caution": "Some of these results are doubtful; see the notes after them.", "values": {"sites": {"Li": {"Vzz_1e21_V_per_m2": -0.02, "asymmetry": 0.0, "Vzz_axis": "along c (towards a neighbouring Pd)", "isotope": "7Li", "quadrupole_coupling_size_MHz": 0.019, "highest_NQR_line_MHz": 0.01}, "Pd1": {"Vzz_1e21_V_per_m2": null}, "Pd2": {"Vzz_1e21_V_per_m2": null}, "S": {"Vzz_1e21_V_per_m2": -3.51, "asymmetry": 0.48, "isotope": "33S", "quadrupole_coupling_size_MHz": 5.89, "highest_NQR_line_MHz": 3.06}}}, "structure": {"cell": {"a": 6.904, "c": 16.311}, "sites": [["Li", "6c", 0, 0, 0.1795], ["Pd", "3a", 0, 0, 0], ["Pd", "9e", 0.5, 0, 0], ["S", "18h", 0.1641, 0.8359, 0.5901]], "relaxed_in": "r²SCAN+rVV10", "starting_structure": "a guess, made by putting other elements into a structure that a learned potential had relaxed, and scaling its cell"}, "ground_state": {"method": "r²SCAN+rVV10", "program": "dft", "energy_above_hull_meV_per_atom": 122, "magnetic_order": "none"}, "notes_on_the_results": {"notes": ["In 10²¹ V/m², Vzz comes out as +2.31 (asymmetry 0.00) at Pd1 and +0.93 (asymmetry 0.00) at Pd2. That isn't given as a value, since it's what is left of large parts that cancel, on which our codes have disagreed.", "The remaining notes are on the crystal's structure and ground state.", "At its size, the gap in r²SCAN+rVV10 is typically 20 to 40% too narrow, by our tests, and can be under half the real one."]}, "run_times": {"this_property": ["r²SCAN+rVV10 single point with electric field gradients (12 atoms, 6×6×6 k-mesh): 35 s on 4 vCPUs (Intel Xeon)."]}}